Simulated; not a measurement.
{"formula": "LaY4S6", "space_group": "Cmcm", "property": "electric field gradients and quadrupole couplings", "method": {"name": "r²SCAN", "program": "dft", "known_error": "In our tests on 74 crystals, 83 quadrupole couplings of various elements lay typically 10% from the measured ones, and within 25% four times in five, though small ones can be far off."}, "notes": ["The gradients are for atoms at rest. Vzz is the tensor's principal value of largest size. A coupling is the size of eQVzz/h, for the isotope's tabulated quadrupole moment Q (Stone, IAEA, INDC(NDS)-0833, 2021). A site's number counts its element's sites in the structure's order."], "caution": "Some of these results are doubtful; see the notes after them.", "values": {"sites": {"La": {"Vzz_1e21_V_per_m2": 14.2, "asymmetry": 0.75, "Vzz_axis": "along c", "isotope": "139La", "quadrupole_coupling_size_MHz": 70.8, "highest_NQR_line_MHz": 14.3}, "Y1": {"Vzz_1e21_V_per_m2": null}, "Y2": {"Vzz_1e21_V_per_m2": -1.71, "asymmetry": 0.16}, "S1": {"Vzz_1e21_V_per_m2": -0.57, "asymmetry": 0.32, "isotope": "33S", "quadrupole_coupling_size_MHz": 0.961, "highest_NQR_line_MHz": 0.489}, "S2": {"Vzz_1e21_V_per_m2": -1.3, "asymmetry": 0.26, "isotope": "33S", "quadrupole_coupling_size_MHz": 2.18, "highest_NQR_line_MHz": 1.1}, "S3": {"Vzz_1e21_V_per_m2": 1.0, "asymmetry": 0.1, "isotope": "33S", "quadrupole_coupling_size_MHz": 1.68, "highest_NQR_line_MHz": 0.842}, "S4": {"Vzz_1e21_V_per_m2": -1.9, "asymmetry": 0.09, "isotope": "33S", "quadrupole_coupling_size_MHz": 3.19, "highest_NQR_line_MHz": 1.6}}}, "structure": {"cell": {"a": 3.914, "b": 12.897, "c": 19.899}, "sites": [["La", "4c", 0, 0.1563, 0.25], ["Y", "8f", 0, 0.0927, 0.6261], ["Y", "8f", 0, 0.3604, 0.5401], ["S", "4a", 0, 0, 0], ["S", "4c", 0, 0.8187, 0.25], ["S", "8f", 0, 0.2684, 0.0885], ["S", "8f", 0, 0.4544, 0.664]], "relaxed_in": "r²SCAN", "starting_structure": "a calculated one from the Alexandria database"}, "ground_state": {"method": "r²SCAN", "program": "dft", "energy_above_hull_meV_per_atom": 14, "magnetic_order": "none"}, "notes_on_the_results": {"notes": ["In 10²¹ V/m², Vzz comes out as +0.24 (asymmetry 0.27) at Y1. That isn't given as a value, since it changes much with the k-points.", "At Y2, S1, S2, S3 and S4, a coarser mesh of k-points may change the gradient by up to a quarter, or by 0.04 × 10²¹ V/m² where it is small."]}, "run_times": {"this_property": ["r²SCAN single point with electric field gradients, 2 runs (22 atoms): 18 s (216 k-points) and 24 s (480 k-points) on 16 vCPUs (AMD EPYC)."]}}